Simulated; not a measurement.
{"formula": "InGa", "space_group": "P2_1/m", "property": "electric field gradients and quadrupole couplings", "method": {"name": "r²SCAN", "program": "dft", "known_error": "In our tests on 74 crystals, 83 quadrupole couplings of various elements lay typically 10% from the measured ones, and within 25% four times in five, though small ones can be far off."}, "notes": ["The gradients are for atoms at rest. Vzz is the tensor's principal value of largest size. A coupling is the size of eQVzz/h, for the isotope's tabulated quadrupole moment Q (Stone, IAEA, INDC(NDS)-0833, 2021).", "Spin–orbit coupling is left out, which can move the gradients at and beside In. In our tests it moved some heavy elements' by next to nothing, and Bi's in Bi₂Se₃ by over half."], "caution": "Some of these results are doubtful; see the notes after them.", "structure": {"cell": {"a": 4.499, "b": 3.624, "c": 5.841, "beta": 109.33}, "sites": [["In", "2e", 0.211, 0.25, 0.3082], ["Ga", "2e", 0.3295, 0.25, 0.8323]], "relaxed_in": "r²SCAN", "starting_structure": "a calculated one from the Alexandria database"}, "values": {"sites": {"In": {"Vzz_1e21_V_per_m2": 3.26, "asymmetry": 0.84, "isotope": "115In", "quadrupole_coupling_size_MHz": 60.8, "highest_NQR_line_MHz": 9.53}, "Ga": {"Vzz_1e21_V_per_m2": -2.56, "asymmetry": 0.99, "isotope": "69Ga", "quadrupole_coupling_size_MHz": 10.6, "highest_NQR_line_MHz": 6.11}}}, "ground_state": {"method": "r²SCAN", "program": "dft", "energy_above_hull_meV_per_atom": 48, "magnetic_order": "none"}, "notes_on_the_results": {"notes": ["By Löwdin's projections, Ga's p orbital along the axis of Vzz holds 0.69 electrons, and the two across it 0.64 each on average. These counts move charge from anions to cations, so they compare only between sites with like neighbours, and to about 0.03 electron. In our tests an imbalance of under 0.2 electron followed the gradient poorly.", "At In, a coarser mesh of k-points may change the gradient by up to a quarter, or by 0.04 × 10²¹ V/m² where it is small.", "Where the asymmetry is near 1, Vzz's sign and axis say little."]}, "run_times": {"this_property": ["r²SCAN single point with electric field gradients, 2 runs (4 atoms): 19 s (4,536 k-points) and 46 s (10,868 k-points) on 16 vCPUs (AMD EPYC).", "r²SCAN single point (4 atoms, 2,340 k-points): 14 s on 16 vCPUs (AMD EPYC).", "Together these used 21 vCPU-minutes."]}}